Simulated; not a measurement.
{"material": "amorphous Ta₀.₈Ca₀.₂O₁.₆N₀.₄ on GaN", "family": "amorphous insulators on GaN and silicon carbide", "design": {"channel": "GaN", "host": "Ta", "guest": "Ca", "share": 0.2, "nitrogen": 0.2}, "what": "one periodic stack of amorphous Ta₀.₈Ca₀.₂O₁.₆N₀.₄ and GaN(0001), with two interfaces", "formula": "Ca7Ga120Ta28H18N136O62", "method": "Quenched from the melt with the learned potential PET-MAD, and partly relaxed in r²SCAN with the channel's inner planes held. The barriers use this stack's line-up, HSE06 edges for the channel, and dielectric-dependent PBE0 edges for the vibrating glass. The channel is two mirrored halves, whose backs are capped with hydrogen and face each other across a gap.", "check_against_measurements": {"summary": "Barriers for holes were compared with 18 photoemission values from three groups, mostly of simple oxides on GaN. A change of insulator within one group's values was 0.63 eV off, against 1.03 eV for predicting no change, but among the metal oxides alone it was hardly better than predicting no change. Barriers for electrons failed the same check (1.6 eV off, no better than no change), and oxynitrides, the interface's own dipole and the other properties are unchecked.", "properties": {"barrier for holes": {"bar": "missed, with an error in a change of 0.63 eV, where 0.5 was allowed and predicting no change gives 1.03", "least_change_taken_as_resolved": "0.65 eV"}}, "failed": {"barrier for electrons": "an error in a change of 1.63 eV, against a bar of 0.50 and 1.60 for predicting no change"}}, "known_limit": "Against 12 measured cases on GaN and SiC, ten of this method's conduction edges were within about 0.8 eV, as often high as low. MgO's was about 3 eV too low, and that of an oxide of Al and Ti 1.5 eV too high. So a change in the barrier for electrons between insulators was no better than predicting none.", "caveats": ["By our own rule, a cell is partly crystallised if its cations' strongest Bragg peak is over half a perfect crystal's. Glassy ones have 0.15 to 0.4 of it, and some lie between.", "The hybrid's gaps of these glasses can miss those of real films by about 2 eV either way. Silica's is 9.9 eV against a measured 8.9 (Afanas'ev and Stesmans, 2000), and MgO's barriers on GaN are 2.3 eV for holes and 0.1 for electrons, against a measured 1.2 and 2.8 (Supardan and colleagues, 2019)."], "against_photoemission": "This very pair wasn't compared. In the check's Ta₂O₅ on GaN, the insulator's conduction edge over the channel's valence edge is 0.78 eV above one group's measured value, and the barrier for holes is 0.44 eV above one group's measured value. Nitrogen moves the valence edge, and this design may miss by another amount.", "quench_ps": 13.8, "partly_crystallised": false, "strongest_bragg_peak_of_the_cations": 0.246, "barriers_ev": {"electrons": 0.962, "holes": 0.301}, "r2scan_gap_at_one_k_point_ev": 1.911, "largest_force_left_ev_angstrom": 0.108, "structure_from_learned_potential": {"lattice_angstrom": [[9.567, 5.524, 0.0], [-9.567, 5.524, 0.0], [0.0, 0.0, 46.674]], "sites_fractional": [["Ga", 0.9988, 0.4998, 0.5981], ["Ga", 0.1684, 0.8356, 0.6009], ["Ga", 0.0037, 0.0032, 0.6014], ["Ga", 0.1709, 0.335, 0.6008], ["Ga", 0.3354, 0.6677, 0.6004], ["Ga", 0.3362, 0.1686, 0.601], ["Ga", 0.5001, 0.4978, 0.6013], ["Ga", 0.6718, 0.8361, 0.601], ["Ga", 0.5042, 0.0018, 0.6002], ["Ga", 0.6714, 0.3363, 0.6024], ["Ga", 0.8371, 0.6701, 0.601], ["Ga", 0.8364, 0.1683, 0.6], ["N", 0.1696, 0.6691, 0.5869], ["N", 0.3369, 0.0016, 0.5877], ["N", 0.1702, 0.1689, 0.5869], ["N", 0.3351, 0.5016, 0.5874], ["N", 0.5027, 0.8326, 0.5875], ["N", 0.503, 0.3337, 0.5877], ["N", 0.6663, 0.6661, 0.5881], ["N", 0.8363, 0.0012, 0.5869], ["N", 0.6706, 0.1694, 0.5871], ["N", 0.8343, 0.5037, 0.5868], ["N", 0.0034, 0.8368, 0.5869], ["N", 0.0034, 0.3341, 0.5871], ["Ga", 0.1675, 0.6677, 0.5452], ["Ga", 0.3337, 0.0004, 0.5456], ["Ga", 0.167, 0.1666, 0.5454], ["Ga", 0.3335, 0.5, 0.5455], ["Ga", 0.5006, 0.8331, 0.5455], ["Ga", 0.5005, 0.3332, 0.5458], ["Ga", 0.6665, 0.6665, 0.5459], ["Ga", 0.8339, 1.0, 0.5453], ["Ga", 0.6674, 0.1676, 0.5455], ["Ga", 0.8326, 0.5004, 0.5452], ["Ga", 0.0004, 0.8339, 0.5455], ["Ga", 0.0006, 0.3329, 0.5452], ["N", 0.0, 0.5, 0.5318], ["N", 0.1667, 0.8333, 0.5318], ["N", 0.0, 0.0, 0.5318], ["N", 0.1667, 0.3333, 0.5318], ["N", 0.3333, 0.6667, 0.5318], ["N", 0.3333, 0.1667, 0.5318], ["N", 0.5, 0.5, 0.5318], ["N", 0.6667, 0.8333, 0.5318], ["N", 0.5, 0.0, 0.5318], ["N", 0.6667, 0.3333, 0.5318], ["N", 0.8333, 0.6667, 0.5318], ["N", 0.8333, 0.1667, 0.5318], ["Ga", 0.0, 0.5, 0.4898], ["Ga", 0.1667, 0.8333, 0.4898], ["Ga", 0.0, 0.0, 0.4898], ["Ga", 0.1667, 0.3333, 0.4898], ["Ga", 0.3333, 0.6667, 0.4898], ["Ga", 0.3333, 0.1667, 0.4898], ["Ga", 0.5, 0.5, 0.4898], ["Ga", 0.6667, 0.8333, 0.4898], ["Ga", 0.5, 0.0, 0.4898], ["Ga", 0.6667, 0.3333, 0.4898], ["Ga", 0.8333, 0.6667, 0.4898], ["Ga", 0.8333, 0.1667, 0.4898], ["N", 0.1667, 0.6667, 0.4761], ["N", 0.3333, 1.0, 0.4761], ["N", 0.1667, 0.1667, 0.4761], ["N", 0.3333, 0.5, 0.4761], ["N", 0.5, 0.8333, 0.4761], ["N", 0.5, 0.3333, 0.4761], ["N", 0.6667, 0.6667, 0.4761], ["N", 0.8333, 1.0, 0.4761], ["N", 0.6667, 0.1667, 0.4761], ["N", 0.8333, 0.5, 0.4761], ["N", 0.0, 0.8333, 0.4761], ["N", 1.0, 0.3333, 0.4761], ["Ga", 0.1667, 0.6667, 0.4342], ["Ga", 0.3333, 1.0, 0.4342], ["Ga", 0.1667, 0.1667, 0.4342], ["Ga", 0.3333, 0.5, 0.4342], ["Ga", 0.5, 0.8333, 0.4342], ["Ga", 0.5, 0.3333, 0.4342], ["Ga", 0.6667, 0.6667, 0.4342], ["Ga", 0.8333, 1.0, 0.4342], ["Ga", 0.6667, 0.1667, 0.4342], ["Ga", 0.8333, 0.5, 0.4342], ["Ga", 0.0, 0.8333, 0.4342], ["Ga", 1.0, 0.3333, 0.4342], ["N", 0.0, 0.5, 0.4205], ["N", 0.1667, 0.8333, 0.4205], ["N", 0.0, 0.0, 0.4205], ["N", 0.1667, 0.3333, 0.4205], ["N", 0.3333, 0.6667, 0.4205], ["N", 0.3333, 0.1667, 0.4205], ["N", 0.5, 0.5, 0.4205], ["N", 0.6667, 0.8333, 0.4205], ["N", 0.5, 0.0, 0.4205], ["N", 0.6667, 0.3333, 0.4205], ["N", 0.8333, 0.6667, 0.4205], ["N", 0.8333, 0.1667, 0.4205], ["Ga", 0.0, 0.5, 0.3786], ["Ga", 0.1667, 0.8333, 0.3786], ["Ga", 0.0, 0.0, 0.3786], ["Ga", 0.1667, 0.3333, 0.3786], ["Ga", 0.3333, 0.6667, 0.3786], ["Ga", 0.3333, 0.1667, 0.3786], ["Ga", 0.5, 0.5, 0.3786], ["Ga", 0.6667, 0.8333, 0.3786], ["Ga", 0.5, 0.0, 0.3786], ["Ga", 0.6667, 0.3333, 0.3786], ["Ga", 0.8333, 0.6667, 0.3786], ["Ga", 0.8333, 0.1667, 0.3786], ["N", 0.1667, 0.6667, 0.3648], ["N", 0.3333, 1.0, 0.3648], ["N", 0.1667, 0.1667, 0.3648], ["N", 0.3333, 0.5, 0.3648], ["N", 0.5, 0.8333, 0.3648], ["N", 0.5, 0.3333, 0.3648], ["N", 0.6667, 0.6667, 0.3648], ["N", 0.8333, 1.0, 0.3648], ["N", 0.6667, 0.1667, 0.3648], ["N", 0.8333, 0.5, 0.3648], ["N", 0.0, 0.8333, 0.3648], ["N", 1.0, 0.3333, 0.3648], ["H", 0.3333, 1.0, 0.343], ["H", 0.1667, 0.1667, 0.343], ["H", 0.3333, 0.5, 0.343], ["H", 0.5, 0.8333, 0.343], ["H", 0.6667, 0.6667, 0.343], ["H", 0.6667, 0.1667, 0.343], ["H", 0.8333, 0.5, 0.343], ["H", 0.0, 0.8333, 0.343], ["H", 1.0, 0.3333, 0.343], ["Ga", 0.002, 0.5059, 0.0014], ["Ga", 0.1654, 0.8363, 0.0013], ["Ga", 0.9991, 0.0021, 0.999], ["Ga", 0.1645, 0.3351, 0.9981], ["Ga", 0.3333, 0.6728, 0.9989], ["Ga", 0.337, 0.1713, 0.9962], ["Ga", 0.4998, 0.5026, 0.0003], ["Ga", 0.6632, 0.8367, 0.0011], ["Ga", 0.5002, 0.0046, 0.003], ["Ga", 0.6718, 0.34, 0.0021], ["Ga", 0.8353, 0.6735, 0.004], ["Ga", 0.8344, 0.1729, 0.9998], ["N", 0.1697, 0.6718, 0.0147], ["N", 0.3319, 0.0057, 0.0132], ["N", 0.1686, 0.1693, 0.0113], ["N", 0.332, 0.5032, 0.0119], ["N", 0.4984, 0.8348, 0.0146], ["N", 0.4992, 0.3347, 0.0133], ["N", 0.6631, 0.6704, 0.0148], ["N", 0.8325, 0.0039, 0.013], ["N", 0.6688, 0.1718, 0.0144], ["N", 0.838, 0.5073, 0.0157], ["N", 0.0023, 0.8407, 0.0149], ["N", 0.0015, 0.337, 0.0144], ["Ga", 0.1674, 0.6672, 0.0559], ["Ga", 0.3327, 0.0015, 0.0554], ["Ga", 0.1675, 0.1672, 0.0543], ["Ga", 0.3327, 0.5004, 0.0548], ["Ga", 0.4995, 0.8326, 0.0561], ["Ga", 0.499, 0.3327, 0.0553], ["Ga", 0.6655, 0.6669, 0.0563], ["Ga", 0.8336, 0.0008, 0.0553], ["Ga", 0.6679, 0.1677, 0.0561], ["Ga", 0.8345, 0.5006, 0.0567], ["Ga", 0.0009, 0.835, 0.0563], ["Ga", 0.0006, 0.3337, 0.0556], ["N", 0.0, 0.5, 0.0694], ["N", 0.1667, 0.8333, 0.0694], ["N", 0.0, 0.0, 0.0694], ["N", 0.1667, 0.3333, 0.0694], ["N", 0.3333, 0.6667, 0.0694], ["N", 0.3333, 0.1667, 0.0694], ["N", 0.5, 0.5, 0.0694], ["N", 0.6667, 0.8333, 0.0694], ["N", 0.5, 0.0, 0.0694], ["N", 0.6667, 0.3333, 0.0694], ["N", 0.8333, 0.6667, 0.0694], ["N", 0.8333, 0.1667, 0.0694], ["Ga", 0.0, 0.5, 0.1113], ["Ga", 0.1667, 0.8333, 0.1113], ["Ga", 0.0, 0.0, 0.1113], ["Ga", 0.1667, 0.3333, 0.1113], ["Ga", 0.3333, 0.6667, 0.1113], ["Ga", 0.3333, 0.1667, 0.1113], ["Ga", 0.5, 0.5, 0.1113], ["Ga", 0.6667, 0.8333, 0.1113], ["Ga", 0.5, 0.0, 0.1113], ["Ga", 0.6667, 0.3333, 0.1113], ["Ga", 0.8333, 0.6667, 0.1113], ["Ga", 0.8333, 0.1667, 0.1113], ["N", 0.1667, 0.6667, 0.125], ["N", 0.3333, 1.0, 0.125], ["N", 0.1667, 0.1667, 0.125], ["N", 0.3333, 0.5, 0.125], ["N", 0.5, 0.8333, 0.125], ["N", 0.5, 0.3333, 0.125], ["N", 0.6667, 0.6667, 0.125], ["N", 0.8333, 1.0, 0.125], ["N", 0.6667, 0.1667, 0.125], ["N", 0.8333, 0.5, 0.125], ["N", 0.0, 0.8333, 0.125], ["N", 1.0, 0.3333, 0.125], ["Ga", 0.1667, 0.6667, 0.1669], ["Ga", 0.3333, 1.0, 0.1669], ["Ga", 0.1667, 0.1667, 0.1669], ["Ga", 0.3333, 0.5, 0.1669], ["Ga", 0.5, 0.8333, 0.1669], ["Ga", 0.5, 0.3333, 0.1669], ["Ga", 0.6667, 0.6667, 0.1669], ["Ga", 0.8333, 1.0, 0.1669], ["Ga", 0.6667, 0.1667, 0.1669], ["Ga", 0.8333, 0.5, 0.1669], ["Ga", 0.0, 0.8333, 0.1669], ["Ga", 1.0, 0.3333, 0.1669], ["N", 0.0, 0.5, 0.1806], ["N", 0.1667, 0.8333, 0.1806], ["N", 0.0, 0.0, 0.1806], ["N", 0.1667, 0.3333, 0.1806], ["N", 0.3333, 0.6667, 0.1806], ["N", 0.3333, 0.1667, 0.1806], ["N", 0.5, 0.5, 0.1806], ["N", 0.6667, 0.8333, 0.1806], ["N", 0.5, 0.0, 0.1806], ["N", 0.6667, 0.3333, 0.1806], ["N", 0.8333, 0.6667, 0.1806], ["N", 0.8333, 0.1667, 0.1806], ["Ga", 0.0, 0.5, 0.2226], ["Ga", 0.1667, 0.8333, 0.2226], ["Ga", 0.0, 0.0, 0.2226], ["Ga", 0.1667, 0.3333, 0.2226], ["Ga", 0.3333, 0.6667, 0.2226], ["Ga", 0.3333, 0.1667, 0.2226], ["Ga", 0.5, 0.5, 0.2226], ["Ga", 0.6667, 0.8333, 0.2226], ["Ga", 0.5, 0.0, 0.2226], ["Ga", 0.6667, 0.3333, 0.2226], ["Ga", 0.8333, 0.6667, 0.2226], ["Ga", 0.8333, 0.1667, 0.2226], ["N", 0.1667, 0.6667, 0.2363], ["N", 0.3333, 1.0, 0.2363], ["N", 0.1667, 0.1667, 0.2363], ["N", 0.3333, 0.5, 0.2363], ["N", 0.5, 0.8333, 0.2363], ["N", 0.5, 0.3333, 0.2363], ["N", 0.6667, 0.6667, 0.2363], ["N", 0.8333, 1.0, 0.2363], ["N", 0.6667, 0.1667, 0.2363], ["N", 0.8333, 0.5, 0.2363], ["N", 0.0, 0.8333, 0.2363], ["N", 1.0, 0.3333, 0.2363], ["H", 0.3333, 1.0, 0.2581], ["H", 0.1667, 0.1667, 0.2581], ["H", 0.3333, 0.5, 0.2581], ["H", 0.5, 0.8333, 0.2581], ["H", 0.6667, 0.6667, 0.2581], ["H", 0.6667, 0.1667, 0.2581], ["H", 0.8333, 0.5, 0.2581], ["H", 0.0, 0.8333, 0.2581], ["H", 1.0, 0.3333, 0.2581], ["O", 0.4665, 0.4787, 0.6405], ["N", 0.8359, 0.5555, 0.8082], ["O", 0.8727, 0.324, 0.7978], ["O", 0.569, 0.8802, 0.6924], ["O", 0.4882, 0.5707, 0.8109], ["N", 0.1651, 0.516, 0.9092], ["Ta", 0.1551, 0.6564, 0.6562], ["Ta", 0.648, 0.2248, 0.8974], ["N", 0.1717, 0.831, 0.6425], ["Ta", 0.0129, 0.1757, 0.6632], ["O", 0.29, 0.0124, 0.6943], ["N", 0.7549, 0.6808, 0.9153], ["Ta", 0.4993, 0.8876, 0.9342], ["O", 0.3512, 0.4712, 0.692], ["N", 0.0316, 0.517, 0.961], ["N", 0.6213, 0.4335, 0.8436], ["O", 0.1838, 0.3653, 0.8048], ["Ta", 0.6776, 0.5157, 0.9439], ["O", 0.8735, 0.5587, 0.8638], ["Ta", 0.0062, 0.4989, 0.8844], ["O", 0.0146, 0.3051, 0.6934], ["O", 0.5189, 0.502, 0.9605], ["O", 0.5085, 0.3409, 0.6887], ["Ca", 0.5854, 0.809, 0.7991], ["O", 0.3247, 0.2667, 0.8552], ["Ta", 0.9717, 0.4202, 0.7163], ["O", 0.3404, 0.7081, 0.9589], ["O", 0.653, 0.8403, 0.9593], ["O", 0.8543, 0.1603, 0.6401], ["N", 0.4421, 0.1593, 0.89], ["Ca", 0.4973, 0.672, 0.6706], ["N", 0.6431, 0.4036, 0.9083], ["O", 0.5081, 0.9978, 0.9644], ["O", 0.8552, 0.2097, 0.9609], ["O", 0.8159, 0.6875, 0.9653], ["O", 0.2495, 0.7619, 0.7967], ["N", 0.6184, 0.2601, 0.8046], ["O", 0.989, 0.4305, 0.8461], ["O", 0.1716, 0.3208, 0.6412], ["O", 0.8884, 0.7044, 0.7436], ["Ta", 0.3565, 0.5407, 0.8939], ["Ca", 0.1608, 0.0519, 0.728], ["O", 0.6838, 0.1561, 0.6877], ["O", 0.3308, 0.8529, 0.9168], ["O", 0.3299, 0.2602, 0.7425], ["Ta", 0.1663, 0.6879, 0.9383], ["O", 0.1447, 0.8085, 0.9622], ["Ca", 0.2246, 0.9185, 0.8822], ["O", 0.013, 0.8807, 0.6883], ["N", 0.8736, 0.3464, 0.9061], ["O", 0.3564, 0.0263, 0.8327], ["O", 0.3185, 0.6626, 0.6414], ["O", 0.6641, 0.0243, 0.7764], ["Ta", 0.8644, 0.8228, 0.7658], ["Ta", 0.3282, 0.4031, 0.8271], ["O", 0.0217, 0.864, 0.7977], ["Ta", 0.6658, 0.0052, 0.6642], ["Ta", 0.4375, 0.2375, 0.7679], ["O", 0.6139, 0.0444, 0.9114], ["Ta", 0.7001, 0.5571, 0.88], ["O", 0.6866, 0.79, 0.7552], ["O", 0.8496, 0.017, 0.6845], ["O", 0.9661, 0.9723, 0.9598], ["N", 0.0113, 0.0143, 0.642], ["O", 0.7084, 0.3879, 0.9643], ["O", 0.7065, 0.7148, 0.6902], ["Ca", 0.7519, 0.9946, 0.7303], ["O", 0.9563, 0.9987, 0.7491], ["Ta", 0.7945, 0.3799, 0.8294], ["O", 0.1649, 0.0548, 0.9078], ["Ta", 0.6618, 0.3114, 0.6789], ["O", 0.2828, 0.5079, 0.8571], ["N", 0.689, 0.3443, 0.6416], ["O", 0.8434, 0.7047, 0.6396], ["O", 0.3557, 0.1833, 0.956], ["O", 0.0747, 0.5003, 0.7473], ["Ta", 0.1853, 0.9929, 0.6635], ["O", 0.6186, 0.8683, 0.846], ["O", 0.5693, 0.2026, 0.7475], ["O", 0.7548, 0.7287, 0.8035], ["O", 0.1048, 0.807, 0.8419], ["O", 0.6882, 0.853, 0.6415], ["Ta", 0.3298, 0.2021, 0.9167], ["N", 0.6715, 0.2313, 0.8582], ["Ta", 0.0042, 0.3553, 0.9408], ["Ta", 0.3533, 0.3439, 0.669], ["O", 0.4895, 0.7371, 0.9069], ["O", 0.0621, 0.6834, 0.9042], ["O", 0.334, 0.3779, 0.9109], ["O", 0.7867, 0.9337, 0.906], ["O", 0.5319, 0.9946, 0.6388], ["Ta", 0.4764, 0.2284, 0.8432], ["O", 0.1087, 0.5999, 0.6936], ["O", 0.5972, 0.4507, 0.7644], ["O", 0.2947, 0.0373, 0.775], ["O", 0.8145, 0.4502, 0.7017], ["N", 0.8105, 0.7632, 0.8594], ["Ta", 0.9114, 0.728, 0.8301], ["O", 0.0107, 0.5112, 0.6376], ["N", 0.4195, 0.3091, 0.8059], ["O", 0.1432, 0.3282, 0.9586], ["N", 0.5407, 0.5886, 0.8753], ["Ca", 0.6861, 0.5581, 0.7221], ["Ta", 0.7105, 0.2067, 0.7729], ["Ta", 0.6657, 0.798, 0.8758], ["O", 0.8345, 0.2586, 0.7397], ["Ta", 0.8514, 0.8344, 0.666], ["O", 0.1743, 0.1751, 0.6846], ["Ta", 0.2207, 0.9031, 0.8056], ["Ta", 0.809, 0.8475, 0.939], ["O", 0.3221, 0.161, 0.6412], ["Ta", 0.6261, 0.5051, 0.8032], ["Ca", 0.1, 0.5073, 0.7944]]}, "structure_after_r2scan": {"lattice_angstrom": [[9.567, 5.524, 0.0], [-9.567, 5.524, 0.0], [0.0, 0.0, 46.674]], "sites_fractional": [["Ga", 0.9971, 0.4978, 0.5983], ["Ga", 0.1657, 0.8326, 0.601], ["Ga", 0.0011, 0.0006, 0.602], ["Ga", 0.1678, 0.3319, 0.6012], ["Ga", 0.3326, 0.6654, 0.6004], ["Ga", 0.3339, 0.1658, 0.6013], ["Ga", 0.4969, 0.4942, 0.6015], ["Ga", 0.6695, 0.8336, 0.6009], ["Ga", 0.5027, 0.9997, 0.5999], ["Ga", 0.6696, 0.3341, 0.6026], ["Ga", 0.8343, 0.6674, 0.601], ["Ga", 0.8345, 0.1659, 0.6004], ["N", 0.1676, 0.667, 0.5867], ["N", 0.3349, 0.9994, 0.5878], ["N", 0.1682, 0.1668, 0.5872], ["N", 0.3323, 0.4989, 0.5876], ["N", 0.5005, 0.83, 0.5874], ["N", 0.5006, 0.3309, 0.5878], ["N", 0.6635, 0.6632, 0.5882], ["N", 0.8342, 0.9991, 0.5869], ["N", 0.6695, 0.1677, 0.5871], ["N", 0.8327, 0.5016, 0.5868], ["N", 0.0009, 0.8343, 0.5871], ["N", 0.0015, 0.3319, 0.5873], ["Ga", 0.1672, 0.6675, 0.5452], ["Ga", 0.3334, 0.0002, 0.5457], ["Ga", 0.1667, 0.1664, 0.5457], ["Ga", 0.3331, 0.4996, 0.5457], ["Ga", 0.5003, 0.8328, 0.5455], ["Ga", 0.5002, 0.3329, 0.546], ["Ga", 0.6661, 0.6661, 0.546], ["Ga", 0.8338, 0.9999, 0.5455], ["Ga", 0.6674, 0.1675, 0.5456], ["Ga", 0.8324, 0.5003, 0.5454], ["Ga", 0.0001, 0.8338, 0.5457], ["Ga", 0.0004, 0.3326, 0.5453], ["N", 0.0, 0.5, 0.5318], ["N", 0.1667, 0.8333, 0.5318], ["N", 0.0, 0.0, 0.5318], ["N", 0.1667, 0.3333, 0.5318], ["N", 0.3333, 0.6667, 0.5318], ["N", 0.3333, 0.1667, 0.5318], ["N", 0.5, 0.5, 0.5318], ["N", 0.6667, 0.8333, 0.5318], ["N", 0.5, 0.0, 0.5318], ["N", 0.6667, 0.3333, 0.5318], ["N", 0.8333, 0.6667, 0.5318], ["N", 0.8333, 0.1667, 0.5318], ["Ga", 0.0, 0.5, 0.4898], ["Ga", 0.1667, 0.8333, 0.4898], ["Ga", 0.0, 0.0, 0.4898], ["Ga", 0.1667, 0.3333, 0.4898], ["Ga", 0.3333, 0.6667, 0.4898], ["Ga", 0.3333, 0.1667, 0.4898], ["Ga", 0.5, 0.5, 0.4898], ["Ga", 0.6667, 0.8333, 0.4898], ["Ga", 0.5, 0.0, 0.4898], ["Ga", 0.6667, 0.3333, 0.4898], ["Ga", 0.8333, 0.6667, 0.4898], ["Ga", 0.8333, 0.1667, 0.4898], ["N", 0.1667, 0.6667, 0.4761], ["N", 0.3333, 1.0, 0.4761], ["N", 0.1667, 0.1667, 0.4761], ["N", 0.3333, 0.5, 0.4761], ["N", 0.5, 0.8333, 0.4761], ["N", 0.5, 0.3333, 0.4761], ["N", 0.6667, 0.6667, 0.4761], ["N", 0.8333, 1.0, 0.4761], ["N", 0.6667, 0.1667, 0.4761], ["N", 0.8333, 0.5, 0.4761], ["N", 0.0, 0.8333, 0.4761], ["N", 1.0, 0.3333, 0.4761], ["Ga", 0.1667, 0.6667, 0.4342], ["Ga", 0.3333, 1.0, 0.4342], ["Ga", 0.1667, 0.1667, 0.4342], ["Ga", 0.3333, 0.5, 0.4342], ["Ga", 0.5, 0.8333, 0.4342], ["Ga", 0.5, 0.3333, 0.4342], ["Ga", 0.6667, 0.6667, 0.4342], ["Ga", 0.8333, 1.0, 0.4342], ["Ga", 0.6667, 0.1667, 0.4342], ["Ga", 0.8333, 0.5, 0.4342], ["Ga", 0.0, 0.8333, 0.4342], ["Ga", 1.0, 0.3333, 0.4342], ["N", 0.0, 0.5, 0.4205], ["N", 0.1667, 0.8333, 0.4205], ["N", 0.0, 0.0, 0.4205], ["N", 0.1667, 0.3333, 0.4205], ["N", 0.3333, 0.6667, 0.4205], ["N", 0.3333, 0.1667, 0.4205], ["N", 0.5, 0.5, 0.4205], ["N", 0.6667, 0.8333, 0.4205], ["N", 0.5, 0.0, 0.4205], ["N", 0.6667, 0.3333, 0.4205], ["N", 0.8333, 0.6667, 0.4205], ["N", 0.8333, 0.1667, 0.4205], ["Ga", 0.0, 0.5, 0.3786], ["Ga", 0.1667, 0.8333, 0.3786], ["Ga", 0.0, 0.0, 0.3786], ["Ga", 0.1667, 0.3333, 0.3786], ["Ga", 0.3333, 0.6667, 0.3786], ["Ga", 0.3333, 0.1667, 0.3786], ["Ga", 0.5, 0.5, 0.3786], ["Ga", 0.6667, 0.8333, 0.3786], ["Ga", 0.5, 0.0, 0.3786], ["Ga", 0.6667, 0.3333, 0.3786], ["Ga", 0.8333, 0.6667, 0.3786], ["Ga", 0.8333, 0.1667, 0.3786], ["N", 0.1667, 0.6667, 0.3648], ["N", 0.3333, 1.0, 0.3648], ["N", 0.1667, 0.1667, 0.3648], ["N", 0.3333, 0.5, 0.3648], ["N", 0.5, 0.8333, 0.3648], ["N", 0.5, 0.3333, 0.3648], ["N", 0.6667, 0.6667, 0.3648], ["N", 0.8333, 1.0, 0.3648], ["N", 0.6667, 0.1667, 0.3648], ["N", 0.8333, 0.5, 0.3648], ["N", 0.0, 0.8333, 0.3648], ["N", 1.0, 0.3333, 0.3648], ["H", 0.3333, 1.0, 0.343], ["H", 0.1667, 0.1667, 0.343], ["H", 0.3333, 0.5, 0.343], ["H", 0.5, 0.8333, 0.343], ["H", 0.6667, 0.6667, 0.343], ["H", 0.6667, 0.1667, 0.343], ["H", 0.8333, 0.5, 0.343], ["H", 0.0, 0.8333, 0.343], ["H", 1.0, 0.3333, 0.343], ["Ga", 0.0017, 0.5026, 0.0012], ["Ga", 0.1648, 0.8329, 0.0008], ["Ga", 0.9982, 0.9986, 0.9986], ["Ga", 0.1638, 0.3319, 0.9982], ["Ga", 0.3328, 0.6694, 0.9991], ["Ga", 0.3367, 0.168, 0.9961], ["Ga", 0.4988, 0.4993, 0.0005], ["Ga", 0.6634, 0.8337, 0.0007], ["Ga", 0.4999, 0.0014, 0.0021], ["Ga", 0.6711, 0.3365, 0.0025], ["Ga", 0.8345, 0.6695, 0.0036], ["Ga", 0.8338, 0.17, 0.9997], ["N", 0.1694, 0.6692, 0.0146], ["N", 0.3319, 0.0024, 0.0129], ["N", 0.1681, 0.1658, 0.0112], ["N", 0.3314, 0.5003, 0.0121], ["N", 0.4988, 0.8324, 0.0144], ["N", 0.4986, 0.3317, 0.0135], ["N", 0.6633, 0.6679, 0.0146], ["N", 0.8322, 0.0011, 0.0129], ["N", 0.6677, 0.1679, 0.0143], ["N", 0.8378, 0.5046, 0.0157], ["N", 0.0016, 0.8372, 0.0145], ["N", 0.0009, 0.3341, 0.0144], ["Ga", 0.1673, 0.667, 0.0558], ["Ga", 0.3327, 0.001, 0.0551], ["Ga", 0.1673, 0.1666, 0.0542], ["Ga", 0.3324, 0.5, 0.0548], ["Ga", 0.4996, 0.8325, 0.0559], ["Ga", 0.4989, 0.3324, 0.0553], ["Ga", 0.6655, 0.6668, 0.0561], ["Ga", 0.8335, 0.0004, 0.0551], ["Ga", 0.6675, 0.1669, 0.0559], ["Ga", 0.8346, 0.5006, 0.0566], ["Ga", 0.0008, 0.8346, 0.056], ["Ga", 0.0004, 0.3334, 0.0556], ["N", 0.0, 0.5, 0.0694], ["N", 0.1667, 0.8333, 0.0694], ["N", 0.0, 0.0, 0.0694], ["N", 0.1667, 0.3333, 0.0694], ["N", 0.3333, 0.6667, 0.0694], ["N", 0.3333, 0.1667, 0.0694], ["N", 0.5, 0.5, 0.0694], ["N", 0.6667, 0.8333, 0.0694], ["N", 0.5, 0.0, 0.0694], ["N", 0.6667, 0.3333, 0.0694], ["N", 0.8333, 0.6667, 0.0694], ["N", 0.8333, 0.1667, 0.0694], ["Ga", 0.0, 0.5, 0.1113], ["Ga", 0.1667, 0.8333, 0.1113], ["Ga", 0.0, 0.0, 0.1113], ["Ga", 0.1667, 0.3333, 0.1113], ["Ga", 0.3333, 0.6667, 0.1113], ["Ga", 0.3333, 0.1667, 0.1113], ["Ga", 0.5, 0.5, 0.1113], ["Ga", 0.6667, 0.8333, 0.1113], ["Ga", 0.5, 0.0, 0.1113], ["Ga", 0.6667, 0.3333, 0.1113], ["Ga", 0.8333, 0.6667, 0.1113], ["Ga", 0.8333, 0.1667, 0.1113], ["N", 0.1667, 0.6667, 0.125], ["N", 0.3333, 1.0, 0.125], ["N", 0.1667, 0.1667, 0.125], ["N", 0.3333, 0.5, 0.125], ["N", 0.5, 0.8333, 0.125], ["N", 0.5, 0.3333, 0.125], ["N", 0.6667, 0.6667, 0.125], ["N", 0.8333, 1.0, 0.125], ["N", 0.6667, 0.1667, 0.125], ["N", 0.8333, 0.5, 0.125], ["N", 0.0, 0.8333, 0.125], ["N", 1.0, 0.3333, 0.125], ["Ga", 0.1667, 0.6667, 0.1669], ["Ga", 0.3333, 1.0, 0.1669], ["Ga", 0.1667, 0.1667, 0.1669], ["Ga", 0.3333, 0.5, 0.1669], ["Ga", 0.5, 0.8333, 0.1669], ["Ga", 0.5, 0.3333, 0.1669], ["Ga", 0.6667, 0.6667, 0.1669], ["Ga", 0.8333, 1.0, 0.1669], ["Ga", 0.6667, 0.1667, 0.1669], ["Ga", 0.8333, 0.5, 0.1669], ["Ga", 0.0, 0.8333, 0.1669], ["Ga", 1.0, 0.3333, 0.1669], ["N", 0.0, 0.5, 0.1806], ["N", 0.1667, 0.8333, 0.1806], ["N", 0.0, 0.0, 0.1806], ["N", 0.1667, 0.3333, 0.1806], ["N", 0.3333, 0.6667, 0.1806], ["N", 0.3333, 0.1667, 0.1806], ["N", 0.5, 0.5, 0.1806], ["N", 0.6667, 0.8333, 0.1806], ["N", 0.5, 0.0, 0.1806], ["N", 0.6667, 0.3333, 0.1806], ["N", 0.8333, 0.6667, 0.1806], ["N", 0.8333, 0.1667, 0.1806], ["Ga", 0.0, 0.5, 0.2226], ["Ga", 0.1667, 0.8333, 0.2226], ["Ga", 0.0, 0.0, 0.2226], ["Ga", 0.1667, 0.3333, 0.2226], ["Ga", 0.3333, 0.6667, 0.2226], ["Ga", 0.3333, 0.1667, 0.2226], ["Ga", 0.5, 0.5, 0.2226], ["Ga", 0.6667, 0.8333, 0.2226], ["Ga", 0.5, 0.0, 0.2226], ["Ga", 0.6667, 0.3333, 0.2226], ["Ga", 0.8333, 0.6667, 0.2226], ["Ga", 0.8333, 0.1667, 0.2226], ["N", 0.1667, 0.6667, 0.2363], ["N", 0.3333, 1.0, 0.2363], ["N", 0.1667, 0.1667, 0.2363], ["N", 0.3333, 0.5, 0.2363], ["N", 0.5, 0.8333, 0.2363], ["N", 0.5, 0.3333, 0.2363], ["N", 0.6667, 0.6667, 0.2363], ["N", 0.8333, 1.0, 0.2363], ["N", 0.6667, 0.1667, 0.2363], ["N", 0.8333, 0.5, 0.2363], ["N", 0.0, 0.8333, 0.2363], ["N", 1.0, 0.3333, 0.2363], ["H", 0.3333, 1.0, 0.2581], ["H", 0.1667, 0.1667, 0.2581], ["H", 0.3333, 0.5, 0.2581], ["H", 0.5, 0.8333, 0.2581], ["H", 0.6667, 0.6667, 0.2581], ["H", 0.6667, 0.1667, 0.2581], ["H", 0.8333, 0.5, 0.2581], ["H", 0.0, 0.8333, 0.2581], ["H", 1.0, 0.3333, 0.2581], ["O", 0.4588, 0.4693, 0.6407], ["N", 0.8235, 0.5212, 0.8087], ["O", 0.8653, 0.2896, 0.798], ["O", 0.5588, 0.8708, 0.6916], ["O", 0.4764, 0.535, 0.8114], ["N", 0.1593, 0.5029, 0.9094], ["Ta", 0.1509, 0.651, 0.657], ["Ta", 0.6417, 0.2021, 0.8982], ["N", 0.1661, 0.8251, 0.6423], ["Ta", 0.0082, 0.1722, 0.6646], ["O", 0.2819, 0.0021, 0.6944], ["N", 0.7467, 0.6582, 0.9149], ["Ta", 0.4964, 0.8696, 0.9345], ["O", 0.361, 0.4678, 0.6936], ["N", 0.0283, 0.5095, 0.9609], ["N", 0.6116, 0.4037, 0.8445], ["O", 0.1721, 0.3268, 0.8068], ["Ta", 0.6686, 0.4975, 0.9443], ["O", 0.8648, 0.5401, 0.8641], ["Ta", 0.0018, 0.4853, 0.8841], ["O", 0.0091, 0.2997, 0.6937], ["O", 0.514, 0.4922, 0.9609], ["O", 0.5021, 0.3303, 0.6892], ["Ca", 0.5756, 0.7734, 0.7996], ["O", 0.3194, 0.2365, 0.8573], ["Ta", 0.9642, 0.4132, 0.7174], ["O", 0.3379, 0.6972, 0.959], ["O", 0.6503, 0.8277, 0.9588], ["O", 0.8519, 0.1559, 0.6403], ["N", 0.4382, 0.1312, 0.8903], ["Ca", 0.4917, 0.6651, 0.6696], ["N", 0.6229, 0.3787, 0.9093], ["O", 0.5077, 0.9869, 0.9637], ["O", 0.8519, 0.2001, 0.9608], ["O", 0.8122, 0.6742, 0.9646], ["O", 0.2418, 0.7293, 0.7981], ["N", 0.6109, 0.228, 0.8045], ["O", 0.9823, 0.412, 0.846], ["O", 0.1634, 0.314, 0.6415], ["O", 0.8651, 0.6588, 0.7423], ["Ta", 0.3497, 0.5208, 0.8941], ["Ca", 0.1482, 0.0253, 0.7292], ["O", 0.6783, 0.151, 0.6872], ["O", 0.3292, 0.8363, 0.9162], ["O", 0.3223, 0.2292, 0.7436], ["Ta", 0.1638, 0.6791, 0.938], ["O", 0.1454, 0.802, 0.9618], ["Ca", 0.2196, 0.9016, 0.8819], ["O", 0.0068, 0.8724, 0.6884], ["N", 0.8686, 0.3374, 0.9065], ["O", 0.3451, 0.9953, 0.8336], ["O", 0.3133, 0.6575, 0.6413], ["O", 0.6641, 0.9909, 0.7745], ["Ta", 0.8508, 0.7772, 0.7659], ["Ta", 0.3189, 0.3698, 0.8288], ["O", 0.0095, 0.8217, 0.7967], ["Ta", 0.6617, 0.0007, 0.6644], ["Ta", 0.4283, 0.203, 0.7688], ["O", 0.6152, 0.0238, 0.9111], ["Ta", 0.6869, 0.5298, 0.8803], ["O", 0.6668, 0.7352, 0.7547], ["O", 0.8423, 0.0092, 0.6845], ["O", 0.9601, 0.9605, 0.9598], ["N", 0.0051, 0.0062, 0.6425], ["O", 0.7091, 0.3771, 0.9646], ["O", 0.7004, 0.7152, 0.6914], ["Ca", 0.7278, 0.934, 0.7293], ["O", 0.9349, 0.9522, 0.7489], ["Ta", 0.7846, 0.3463, 0.8288], ["O", 0.1678, 0.0412, 0.9087], ["Ta", 0.6601, 0.3083, 0.6791], ["O", 0.2699, 0.4757, 0.8578], ["N", 0.6824, 0.3402, 0.6417], ["O", 0.8347, 0.6963, 0.6398], ["O", 0.3581, 0.1745, 0.9561], ["O", 0.0673, 0.4896, 0.7486], ["Ta", 0.1787, 0.9852, 0.6636], ["O", 0.6069, 0.8419, 0.8462], ["O", 0.5535, 0.1585, 0.7485], ["O", 0.7421, 0.6915, 0.8035], ["O", 0.0942, 0.7803, 0.8426], ["O", 0.6849, 0.8469, 0.6413], ["Ta", 0.3332, 0.1893, 0.9166], ["N", 0.6646, 0.2051, 0.8592], ["Ta", 0.0011, 0.3476, 0.9411], ["Ta", 0.3494, 0.3352, 0.6698], ["O", 0.4873, 0.7193, 0.907], ["O", 0.0577, 0.6706, 0.9042], ["O", 0.3233, 0.3582, 0.9112], ["O", 0.7865, 0.9125, 0.9053], ["O", 0.5308, 0.9897, 0.6383], ["Ta", 0.4696, 0.1967, 0.844], ["O", 0.1057, 0.592, 0.6941], ["O", 0.584, 0.4136, 0.7648], ["O", 0.28, 0.0022, 0.7756], ["O", 0.8133, 0.4441, 0.7015], ["N", 0.7961, 0.7357, 0.8586], ["Ta", 0.8989, 0.6949, 0.831], ["O", 0.0088, 0.5081, 0.6376], ["N", 0.4079, 0.2721, 0.8074], ["O", 0.141, 0.3219, 0.9589], ["N", 0.5296, 0.5642, 0.8751], ["Ca", 0.6423, 0.5419, 0.7237], ["Ta", 0.7034, 0.1728, 0.7723], ["Ta", 0.6576, 0.7756, 0.8761], ["O", 0.8268, 0.2503, 0.7399], ["Ta", 0.8455, 0.8273, 0.666], ["O", 0.1694, 0.1699, 0.6852], ["Ta", 0.2094, 0.8688, 0.8064], ["Ta", 0.8061, 0.8301, 0.939], ["O", 0.3159, 0.1547, 0.6414], ["Ta", 0.6149, 0.4688, 0.8039], ["Ca", 0.0921, 0.4733, 0.7959]]}, "definitions": "The barrier for holes is the channel's valence edge less the insulator's, and that for electrons is the insulator's conduction edge less the channel's. By our own rule, the glass's valence edge passes over one filled level for every 20 anions, which in oxides usually puts it 0.2 to 0.7 eV under the highest, and with nitrogen can put it further. Its conduction edge passes over up to as many empty levels that are spread over fewer than ten atoms.", "run_times": ["r²SCAN and HSE06 on the channel's crystal (4 atoms): 11 s on 16 vCPUs (Intel Xeon).", "melt, quench and vibrations of the glass with PET-MAD, 6 runs (105 atoms): 1,223 to 2,577 s each on 4 vCPUs (AMD EPYC, Intel Xeon).", "r²SCAN relaxation of the glass in the DFT code, 6 runs (105 atoms): 438 to 1,226 s each on 16 vCPUs (Intel Xeon).", "levels of the glass in the DFT code, once with HSE06 and twice with dielectric-dependent PBE0, 6 runs (105 atoms): 366 to 1,167 s each on 16 vCPUs (Intel Xeon).", "melt and quench of the insulator on the channel with PET-MAD, 10 runs (281 atoms): 784 to 1,726 s each on 16 vCPUs (AMD EPYC, Intel Xeon).", "r²SCAN relaxation of the stack in the DFT code, 10 runs (371 atoms): 532 to 1,180 s each on 16 vCPUs (Intel Xeon)."]}